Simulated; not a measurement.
{"formula": "NbRu2Au", "space_group": "P4/mmm", "property": "electric field gradients and quadrupole couplings", "method": {"name": "r²SCAN", "program": "dft", "known_error": "These runs use's own PAW data, which differ from the ground state's."}, "notes": ["The gradients are for atoms at rest. Vzz is the tensor's principal value of largest size. A coupling is the size of eQVzz/h, for the isotope's tabulated quadrupole moment Q (Stone, IAEA, INDC(NDS)-0833, 2021).", "Spin–orbit coupling is left out, which can move the gradients at and beside Au. In our tests it moved some heavy elements' by next to nothing, and Bi's in Bi₂Se₃ by over half."], "caution": "Some of these results are doubtful; see the notes after them.", "values": {"sites": {"Nb": {"Vzz_1e21_V_per_m2": -1.32, "asymmetry": 0.0, "isotope": "93Nb", "quadrupole_coupling_size_MHz": 10.2, "highest_NQR_line_MHz": 1.7}, "Ru": {"Vzz_1e21_V_per_m2": 3.51, "asymmetry": 0.39, "isotope": "101Ru", "quadrupole_coupling_size_MHz": 39.0, "highest_NQR_line_MHz": 11.4}, "Au": {"Vzz_1e21_V_per_m2": -0.31, "asymmetry": 0.0, "Vzz_axis": "along c", "isotope": "197Au", "quadrupole_coupling_size_MHz": 4.06, "highest_NQR_line_MHz": 2.03}}}, "structure": {"cell": {"a": 4.018, "c": 3.757}, "sites": [["Nb", "1a", 0, 0, 0], ["Ru", "2e", 0, 0.5, 0.5], ["Au", "1c", 0.5, 0.5, 0]], "relaxed_in": "r²SCAN", "starting_structure": "a calculated one from the Alexandria database"}, "ground_state": {"method": "r²SCAN", "program": "dft", "energy_above_hull_meV_per_atom": 53, "magnetic_order": "none"}, "notes_on_the_results": {"notes": ["At Au, a coarser mesh of k-points changes the gradient by 21%.", "By Löwdin's projections in the DFT code, Au's d orbitals hold 9.41 electrons, and dxy + dx²−y² − (dxz + dyz)/2 − dz² is −0.01, with z along the axis of Vzz. These counts move charge from anions to cations, so they compare only between sites with like neighbours, and to about 0.03 electron. A positive imbalance makes Vzz more positive, but uneven p orbitals, which aren't counted, often outweigh it.", "The gradient at Au is less sure than the known error says. Those of linear gold(I) were 11 to 38% too small, and those of square-planar gold(III) up to 1.9 mm/s off, most of all where the measured one is near zero.", "At Nb and Ru, a coarser mesh of k-points may change the gradient by up to a quarter, or by 0.04 × 10²¹ V/m² where it is small."]}, "run_times": {"this_property": ["r²SCAN single point with electric field gradients (4 atoms, 16,000 k-points): 1.9 min on 4 vCPUs (Intel Xeon).", "r²SCAN single point with electric field gradients on a coarser k-mesh as a check (4 atoms, 6,000 k-points): 25 s on 4 vCPUs (Intel Xeon).", "r²SCAN single point (4 atoms, 3,528 k-points): 21 s on 4 vCPUs (AMD EPYC).", "Together these used 11 vCPU-minutes."]}}